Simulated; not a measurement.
{"material": "amorphous SiO₂/largely crystalline HfO₂ with an oxide layer of 50% In and 50% Li", "family": "dipole layers between amorphous silica and largely crystalline hafnia", "design": {"dopant": "Li", "codopant": "In", "share": 50}, "added_cations_1e14_per_cm2": {"In": 3.63, "Li": 3.63}, "method": "Learned potentials made this structure. NEP89 quenched the two films, and PET-MAD relaxed them, and then, with every mass set to 25 u, melted the middle of the stack at 5000 K, held it at 3200 K for 4.5 ps, cooled it to 1400 K in 9 ps and then to 100 K, and relaxed it. r²SCAN at 500 eV (PAW, Γ point, dipole correction) then relaxed it for up to 12 steps, towards 0.12 eV/Å. Atoms tagged 0 stayed where the potentials put them, and those tagged 2 moved as one body. The undoped stacks' and crystalline oxides' values were calculated beforehand in the DFT code, with the same PAW files. A threshold shift is the vacuum step of a blank, which is the same stack with a layer of HfO₂, less this stack's.", "check_against_measurements": "This method missed its check: for six elements, differences between mean shifts were 0.32 V off, where 0.25 was allowed and predicting no change gives 0.44. That supports a large change's direction, and not its size. The other quantities are unchecked. No measured shift was compared for In. No measured shift was compared for Li.", "limits": "There is no silicon channel, gate metal or fixed charge, and the layer was put at the interface by hand. The potentials have no explicit long-range electrostatics. PET-MAD's energies favour large dipoles more than r²SCAN's do, so it probably exaggerates differences between layers. The slab's free faces can set its gap. The melt's height is fixed by an assumed volume for each oxide, which the added thickness mostly repeats.", "note": "This is one small glass. Its step scatters from glass to glass by 0.6 to 1.2 V, depending on the layer, so only the mean of many is a prediction. A state's shares are as the DFT code divides it among the atoms, and another division would give other shares.", "zero_of_the_shifts": "The blank only adds HfO₂ to HfO₂, which should shift nothing, yet its vacuum step lies 0.26 ± 0.05 V from that of the stack with no layer, for an unknown cause. So the zero of these shifts is unsure by about that much, and those from the blank were mostly more negative than the measured ones.", "threshold_shift_of_all_cells_V": {"mean": -0.662, "standard_error": 0.074, "cells": 127, "mean_from_the_stack_with_no_layer": -0.394}, "r2SCAN": {"vacuum_step_hafnia_less_silica_eV": -0.084, "slab_gap_eV": 2.881, "highest_filled_state_shares": {"O": 0.93, "Si": 0.04, "Hf": 0.01, "In": 0.0, "Li": 0.02}, "lowest_empty_state_shares": {"O": 0.56, "Si": 0.06, "Hf": 0.02, "In": 0.35, "Li": 0.01}, "threshold_shift_V": -1.267, "largest_force_left_eV_per_angstrom": 0.085, "dopants": {"In": {"effective_coordination_number": 4.42, "oxygen_bond_angstrom": 2.117, "share_of_its_oxygens_on_Si": 0.5, "share_of_its_oxygens_on_Hf": 0.56}, "Li": {"effective_coordination_number": 2.85, "oxygen_bond_angstrom": 1.915, "share_of_its_oxygens_on_Si": 0.45, "share_of_its_oxygens_on_Hf": 0.64}}, "Si_O_Si_bridges": 41, "oxygens_on_one_Si": 14, "O_O_bonds": 0}, "structure_from_the_learned_potentials": {"cell_angstrom": [10.5, 10.5, 28.0], "elements": "O O O O Si O O Si O Si O Si O O O O O Si Si O O Si Si Si O Si O O O Si O O O Si Si O O O Si O Si O O Si O Si O O Si O O O O O Si O O O O O O Si O Si Si O O O Si O O Si O O Hf O O O O O Hf O Hf Hf O O O Hf Hf O Hf Hf O O Hf Hf O O O O O O O O O Hf O O Hf Hf O O O O O O O Hf O O O Hf Hf Hf O Hf Hf O O O Hf O O O Hf O O O Hf O Hf O Hf O In O Li Li O O O Li O Li In In O In O O", "tags": "1110101011001110101010100111111101010000011100000000000110011100111100011122121222121121222221111111221212212122121121211121112222122112211121221111111111111111", "positions_angstrom": [[3.433, 8.098, 14.724], [7.887, 8.4, 9.672], [5.926, 1.905, 11.875], [5.884, 2.443, 5.498], [1.461, 1.707, 14.949], [0.564, 1.267, 5.413], [0.131, 1.092, 14.431], [8.22, 1.629, 8.298], [8.829, 6.062, 9.396], [4.717, 4.978, 10.214], [4.979, 0.571, 7.263], [3.121, 4.092, 7.681], [7.641, 9.047, 12.373], [0.742, 9.361, 9.559], [1.568, 2.295, 16.455], [8.508, 2.124, 5.258], [9.463, 10.233, 11.035], [9.2, 8.319, 5.875], [1.503, 8.076, 9.015], [8.0, 7.351, 5.269], [5.529, 1.074, 9.692], [5.835, 0.018, 8.516], [8.582, 8.851, 11.085], [1.862, 1.843, 8.775], [3.276, 1.653, 5.629], [4.467, 7.702, 9.075], [7.933, 2.083, 9.87], [3.475, 4.814, 9.145], [10.158, 4.99, 11.482], [2.524, 4.478, 14.86], [7.153, 3.386, 16.009], [0.799, 6.762, 9.675], [7.012, 6.582, 7.546], [10.006, 6.234, 10.534], [3.934, 6.487, 6.168], [3.014, 8.126, 9.652], [9.583, 1.3, 7.495], [5.411, 6.386, 5.473], [4.66, 1.943, 6.448], [0.157, 7.94, 5.226], [6.974, 6.236, 5.945], [6.858, 8.01, 19.003], [3.088, 2.089, 9.769], [6.516, 2.711, 14.621], [1.915, 0.639, 7.683], [9.534, 1.0, 5.891], [1.792, 3.168, 7.813], [2.84, 7.321, 5.308], [8.152, 7.243, 8.506], [7.395, 0.229, 8.11], [2.162, 9.77, 5.422], [4.149, 7.168, 7.609], [7.429, 4.682, 5.626], [3.195, 5.057, 6.393], [1.643, 8.293, 5.805], [6.394, 3.988, 13.554], [5.202, 6.534, 9.944], [9.048, 9.944, 5.624], [7.467, 2.858, 7.54], [9.499, 7.528, 11.558], [5.873, 3.82, 9.992], [5.11, 5.015, 13.325], [4.41, 3.12, 7.537], [1.981, 0.748, 6.038], [6.386, 2.329, 10.387], [0.588, 1.48, 9.759], [5.373, 9.052, 8.975], [2.702, 0.588, 14.763], [7.337, 3.072, 5.932], [9.196, 7.953, 7.478], [1.437, 8.235, 7.402], [0.491, 0.072, 10.581], [2.368, 5.087, 16.384], [9.035, 9.013, 17.335], [2.143, 0.569, 22.346], [0.391, 6.968, 22.77], [5.083, 8.983, 16.869], [2.147, 9.816, 20.762], [5.599, 1.011, 17.444], [5.644, 9.823, 20.759], [9.142, 0.571, 22.344], [5.644, 7.296, 20.959], [10.005, 7.273, 17.722], [5.643, 0.573, 22.343], [1.742, 5.613, 13.988], [0.63, 3.301, 19.101], [5.643, 2.046, 20.953], [6.172, 6.072, 18.698], [7.395, 8.41, 21.242], [7.394, 4.528, 22.715], [5.643, 5.823, 22.347], [0.395, 3.156, 21.244], [3.895, 4.527, 22.719], [9.004, 1.44, 17.308], [9.217, 7.486, 13.978], [7.246, 2.138, 17.802], [5.119, 1.98, 14.946], [0.698, 5.92, 18.603], [5.637, 9.774, 14.647], [7.247, 3.622, 19.04], [0.394, 4.526, 22.716], [9.144, 7.291, 20.95], [0.255, 8.562, 19.198], [7.397, 6.97, 22.769], [10.164, 6.892, 15.714], [7.394, 3.16, 21.242], [2.144, 7.289, 20.956], [7.565, 1.585, 14.11], [3.892, 8.408, 21.246], [9.332, 10.38, 18.633], [7.394, 9.778, 22.717], [0.392, 9.775, 22.713], [7.389, 0.422, 19.047], [2.144, 2.039, 20.955], [0.781, 0.443, 18.785], [3.948, 8.763, 19.213], [3.892, 6.969, 22.774], [5.575, 7.821, 15.226], [9.145, 2.042, 20.955], [8.433, 5.91, 17.815], [3.431, 3.231, 18.934], [4.448, 0.336, 15.928], [3.893, 3.159, 21.244], [5.738, 9.686, 18.628], [4.21, 5.989, 18.743], [2.128, 9.33, 18.567], [2.143, 5.819, 22.348], [5.643, 4.574, 20.761], [3.893, 1.719, 22.77], [3.895, 9.777, 22.719], [2.469, 5.043, 18.632], [7.392, 1.72, 22.768], [9.141, 9.819, 20.759], [5.582, 6.498, 13.664], [1.916, 2.007, 18.328], [9.144, 4.568, 20.758], [0.394, 1.717, 22.774], [0.751, 8.319, 13.878], [1.72, 7.183, 15.29], [1.625, 8.063, 17.094], [9.143, 5.822, 22.342], [4.42, 4.869, 11.821], [0.394, 8.405, 21.241], [2.146, 4.568, 20.763], [2.464, 9.506, 13.369], [1.674, 0.096, 11.703], [9.087, 1.179, 15.302], [9.646, 4.6, 18.915], [4.339, 10.002, 12.377], [7.625, 7.85, 15.02], [4.08, 4.516, 14.458], [8.622, 4.462, 12.552], [1.897, 3.125, 14.165], [0.929, 4.479, 12.723], [6.441, 0.148, 13.0], [7.809, 5.478, 15.853], [3.075, 0.307, 17.583], [3.756, 0.913, 11.172], [8.731, 5.592, 13.97], [6.004, 6.265, 16.681]]}, "structure_after_r2SCAN": {"cell_angstrom": [10.5, 10.5, 28.0], "elements": "O O O O Si O O Si O Si O Si O O O O O Si Si O O Si Si Si O Si O O O Si O O O Si Si O O O Si O Si O O Si O Si O O Si O O O O O Si O O O O O O Si O Si Si O O O Si O O Si O O Hf O O O O O Hf O Hf Hf O O O Hf Hf O Hf Hf O O Hf Hf O O O O O O O O O Hf O O Hf Hf O O O O O O O Hf O O O Hf Hf Hf O Hf Hf O O O Hf O O O Hf O O O Hf O Hf O Hf O In O Li Li O O O Li O Li In In O In O O", "tags": "1110101011001110101010100111111101010000011100000000000110011100111100011122121222121121222221111111221212212122121121211121112222122112211121221111111111111111", "positions_angstrom": [[3.358, 8.211, 14.643], [7.868, 8.396, 9.66], [5.89, 1.944, 11.837], [5.884, 2.443, 5.498], [1.406, 1.867, 14.741], [0.564, 1.267, 5.413], [0.052, 1.292, 14.24], [8.22, 1.629, 8.298], [8.837, 6.052, 9.359], [4.701, 4.993, 10.187], [4.979, 0.571, 7.263], [3.121, 4.092, 7.681], [7.694, 9.044, 12.371], [0.746, 9.372, 9.555], [1.518, 2.505, 16.231], [8.508, 2.124, 5.258], [9.442, 10.249, 10.979], [9.2, 8.319, 5.875], [1.509, 8.09, 9.014], [8.0, 7.351, 5.269], [5.531, 1.094, 9.669], [5.835, 0.018, 8.516], [8.597, 8.85, 11.053], [1.862, 1.843, 8.775], [3.276, 1.653, 5.629], [4.466, 7.712, 9.074], [7.929, 2.1, 9.862], [3.463, 4.832, 9.122], [10.189, 4.96, 11.394], [2.47, 4.611, 14.699], [7.018, 3.487, 15.857], [0.811, 6.76, 9.628], [7.012, 6.582, 7.546], [10.022, 6.225, 10.484], [3.934, 6.487, 6.168], [3.017, 8.141, 9.645], [9.583, 1.3, 7.495], [5.411, 6.386, 5.473], [4.66, 1.943, 6.448], [0.157, 7.94, 5.226], [6.974, 6.236, 5.945], [6.75, 8.16, 18.846], [3.075, 2.115, 9.772], [6.462, 2.785, 14.454], [1.915, 0.639, 7.683], [9.534, 1.0, 5.891], [1.792, 3.168, 7.813], [2.84, 7.321, 5.308], [8.152, 7.243, 8.506], [7.395, 0.229, 8.11], [2.162, 9.77, 5.422], [4.149, 7.168, 7.609], [7.429, 4.682, 5.626], [3.195, 5.057, 6.393], [1.643, 8.293, 5.805], [6.348, 4.076, 13.411], [5.205, 6.542, 9.93], [9.048, 9.944, 5.624], [7.467, 2.858, 7.54], [9.515, 7.523, 11.486], [5.864, 3.849, 9.956], [5.045, 5.079, 13.253], [4.41, 3.12, 7.537], [1.981, 0.748, 6.038], [6.374, 2.357, 10.352], [0.558, 1.505, 9.716], [5.381, 9.05, 8.956], [2.623, 0.72, 14.574], [7.337, 3.072, 5.932], [9.196, 7.953, 7.478], [1.437, 8.235, 7.402], [0.472, 0.104, 10.548], [2.237, 5.271, 16.203], [8.935, 9.238, 17.132], [2.009, 0.783, 22.17], [0.256, 7.182, 22.594], [4.938, 9.09, 16.74], [2.012, 10.03, 20.586], [5.495, 1.139, 17.247], [5.51, 10.037, 20.582], [9.008, 0.784, 22.168], [5.509, 7.51, 20.783], [9.859, 7.481, 17.562], [5.509, 0.787, 22.166], [1.779, 5.761, 13.779], [0.547, 3.535, 18.883], [5.509, 2.26, 20.776], [6.032, 6.151, 18.61], [7.26, 8.624, 21.066], [7.26, 4.741, 22.539], [5.509, 6.036, 22.171], [0.261, 3.369, 21.068], [3.76, 4.74, 22.542], [8.886, 1.672, 17.178], [9.138, 7.543, 13.872], [7.103, 2.309, 17.669], [5.078, 2.001, 14.692], [0.578, 6.159, 18.451], [5.664, 9.831, 14.588], [7.038, 3.886, 18.828], [0.259, 4.739, 22.539], [9.01, 7.505, 20.773], [0.113, 8.788, 19.022], [7.262, 7.184, 22.593], [10.106, 6.987, 15.592], [7.26, 3.374, 21.065], [2.009, 7.502, 20.78], [7.566, 1.696, 13.975], [3.758, 8.622, 21.07], [9.223, 10.582, 18.462], [7.26, 9.991, 22.541], [0.258, 9.989, 22.536], [7.27, 0.608, 18.884], [2.009, 2.252, 20.778], [0.669, 0.665, 18.597], [3.816, 8.969, 19.044], [3.757, 7.182, 22.598], [5.487, 7.883, 15.148], [9.01, 2.255, 20.778], [8.341, 6.085, 17.657], [3.319, 3.413, 18.777], [4.362, 0.422, 15.767], [3.759, 3.373, 21.068], [5.636, 9.823, 18.464], [4.072, 6.152, 18.618], [2.005, 9.537, 18.394], [2.009, 6.033, 22.171], [5.509, 4.788, 20.584], [3.758, 1.932, 22.594], [3.76, 9.991, 22.543], [2.312, 5.229, 18.498], [7.258, 1.934, 22.591], [9.007, 10.033, 20.583], [5.464, 6.581, 13.553], [1.815, 2.208, 18.123], [9.01, 4.782, 20.582], [0.259, 1.93, 22.597], [0.665, 8.401, 13.765], [1.64, 7.264, 15.2], [1.517, 8.261, 16.934], [9.009, 6.035, 22.165], [4.334, 4.871, 11.767], [0.26, 8.619, 21.065], [2.011, 4.781, 20.587], [2.4, 9.542, 13.271], [1.651, 0.177, 11.658], [9.056, 1.339, 15.212], [9.547, 4.833, 18.733], [4.333, 10.01, 12.305], [7.538, 7.832, 14.958], [4.055, 4.563, 14.419], [8.723, 4.402, 12.533], [1.865, 3.269, 13.934], [1.083, 4.53, 12.514], [6.455, 0.18, 12.958], [7.684, 5.581, 15.734], [2.961, 0.496, 17.397], [3.764, 1.037, 11.245], [8.672, 5.65, 13.863], [5.86, 6.334, 16.584]]}, "run_times": ["melt and quench of 2 cells with the learned potential PET-MAD, 64 runs (160 atoms): 4,083 to 8,524 s each on 4 vCPUs (AMD EPYC).", "r²SCAN relaxation, 127 runs (160 atoms): 105 to 904 s each on 16 vCPUs (AMD EPYC, Intel Xeon).", "HSE06 single point, 4 runs (160 atoms): 442 to 1,433 s each on 16 vCPUs (AMD EPYC, Intel Xeon)."]}